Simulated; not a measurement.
{"formula": "CuSF", "space_group": "P-1", "property": "electronic permittivity and Born charges", "method": {"name": "HSE06 perturbation theory, with the ions held, on the structure from r²SCAN, in its magnetic order", "program": "dft", "known_error": "In our tests of HSE06 on 15 magnetic insulators, beside four in which it gave no value or didn't finish, the electronic permittivity was typically 6% from the measured one, and no crystal's mean error was much over 10%, except in two compounds of Eu, whose values were 20 and 51% too high."}, "notes": ["HSE06, or a U, can also open a gap in a crystal that is really a metal, and an insulator's response then doesn't apply to it.", "The indices and the reflectance, at normal incidence, hold well below the gap and above the vibrations, and the polarisability is by Clausius and Mossotti's relation. A single permittivity is a mean over directions, and the single index and the reflectance follow from the mean electronic permittivity. The principal indices are listed lowest first, and the birefringence is their spread.", "Tensors have x along a and y in the plane of a and b, and a Born tensor is that of the atom at its site's listed position, with a row for each direction of the field. An element's sites are numbered in the structure's order.", "The structure's stability wasn't tested in HSE06.", "The remaining notes are on the crystal's structure and ground state.", "Without a U, r²SCAN can turn an insulating oxide or halide with moments into a metal."], "caution": "Some of these results are doubtful; see the notes after them.", "structure": {"cell": {"a": 3.423, "b": 4.493, "c": 5.57, "alpha": 83.08, "beta": 84.87, "gamma": 89.58}, "sites": [["Cu", "1a", 0, 0, 0], ["Cu", "1h", 0.5, 0.5, 0.5], ["S", "2i", 0.014, 0.1886, 0.3801], ["F", "2i", 0.4008, 0.266, 0.8621]], "relaxed_in": "r²SCAN", "starting_structure": "a calculated one from the Open Quantum Materials Database"}, "values": {"electronic_permittivity": 8.59, "refractive_index": 2.93, "principal_refractive_indices": [2.474, 2.847, 3.399], "birefringence": 0.925, "reflectance_below_the_gap": 0.241, "electronic_polarisability_Å3_per_formula_unit": 7.25, "electronic_permittivity_tensor": [[8.27, -0.72, -0.14], [-0.72, 11.2, 1.06], [-0.14, 1.06, 6.34]], "born_charges_e": [{"site": "Cu1", "mean": 2.01, "tensor": [[1.7, 0.22, -0.1], [0.45, 1.52, 0.53], [-0.36, 0.25, 2.8]]}, {"site": "Cu2", "mean": 1.87, "tensor": [[1.91, -0.02, -0.18], [-0.19, 2.4, 0.34], [-0.32, -0.09, 1.29]]}, {"site": "S", "mean": -0.57, "tensor": [[-0.44, 0.08, 0.04], [0.07, -0.7, -0.76], [0.03, -0.5, -0.56]]}, {"site": "F", "mean": -1.37, "tensor": [[-1.37, -0.18, 0.1], [-0.2, -1.26, 0.33], [0.31, 0.42, -1.48]]}]}, "ground_state": {"method": "r²SCAN", "program": "dft", "energy_above_hull_meV_per_atom": 50, "magnetic_order": "antiferromagnetic"}, "notes_on_the_results": {"notes": ["Those differ slightly, which adds to the error of any difference between the runs, and can by itself fail a check.", "The field's first k-mesh was too coarse, so HSE06's response is from a finer one.", "The crystal has no gap in r²SCAN, and a separate run found one of 0.73 eV in HSE06.", "Where the gap without exact exchange is narrow or closed, as it is here, HSE06's electronic permittivity can be far off.", "The remaining notes are on the crystal's structure and ground state.", "The crystal's relaxation began in space group P2/m with 6 atoms in the primitive cell, and didn't keep that symmetry.", "DFT often gives a metal weak moments that the real one lacks, so this one's may not be real.", "Against the structure on which the magnetic orders were first compared, the lowest one's relaxation strains the crystal by up to 4.7% and shifts atoms by up to 0.34 Å."]}, "run_times": {"this_property": ["HSE06 single point (12 atoms, 60 k-points, spin-polarised): 54 s on 16 vCPUs (Intel Xeon).", "HSE06 DFPT permittivity and Born charges with their ground state (12 atoms, 60 k-points, 288-point k-mesh for the field's response in a reduced basis, 12-point k-mesh for the exact exchange in that response, spin-polarised): 44 min on 32 vCPUs (Intel Xeon).", "HSE06 DFPT permittivity and Born charges with their ground state (12 atoms, 180 k-points, further k-points of its own for the field's response, spin-polarised): 47 min on 32 vCPUs (Intel Xeon).", "Together these used 49 vCPU-hours."]}}